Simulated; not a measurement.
{"formula": "Sr3Hg2P4", "space_group": "C2/m", "property": "band gap", "method": {"name": "HSE06, without phonons or spin–orbit coupling, but for the values that name the coupling", "program": "dft", "known_error": "In our tests HSE06 closed several narrow gaps, of up to 0.3 eV, and an optical one of 0.75 eV. A zero can also be false where the real crystal has a lower symmetry."}, "caution": "The crystal's structure or ground state is in some doubt; see the notes after the results.", "structure": {"cell": {"a": 16.059, "b": 4.368, "c": 6.772, "beta": 112.28}, "sites": [["Sr", "2a", 0, 0, 0], ["Sr", "4i", 0.1427, 0, 0.5853], ["Hg", "4i", 0.3394, 0, 0.019], ["P", "4i", 0.2076, 0, 0.207], ["P", "4i", 0.4982, 0, 0.6632]], "relaxed_in": "r²SCAN+rVV10", "starting_structure": "a calculated one from the Alexandria database"}, "values": {"band_gap_eV": 0.0, "band_gap_with_spin_orbit_eV": 0.0}, "ground_state": {"method": "r²SCAN+rVV10", "program": "dft", "energy_above_hull_meV_per_atom": 36, "band_gap_eV": 0.0, "band_gap_with_spin_orbit_eV": 0.0, "magnetic_order": "none"}, "notes_on_the_results": {"notes": ["The bands touch, cross or nearly do, so any gap is under 0.05 eV.", "The band edges aren't followed once the gap has closed, so how far the bands overlap or have crossed is unknown.", "When HSE06 is made self-consistent with spin–orbit coupling, any gap is still under 0.05 eV.", "The remaining notes are on the crystal's structure and ground state.", "The ground state's bands, in r²SCAN+rVV10, touch or overlap only slightly, and that functional can close a real gap."]}, "run_times": {"this_property": ["HSE06 single point with band energies (9 atoms, 72 k-points, bands at 5 k-points): 28 s on 16 vCPUs (Intel Xeon).", "HSE06+SOC single point with band energies (9 atoms, 72 k-points, bands at 2 k-points): 4.9 min on 16 vCPUs (Intel Xeon).", "Together these used 86 vCPU-minutes."]}}